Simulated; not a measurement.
{"formula": "Hf2RuGa2", "space_group": "P4/mbm", "property": "magnetic ordering temperature, exchange couplings and magnons", "method": {"name": "r²SCAN linear response, with a classical Monte Carlo", "program": "The DFT code and UppASD 6.0.2"}, "notes": ["The spins are turned slightly, with all the electrons free to relax, and the energy is mapped on E = −Σ J e·e over pairs of unit vectors, so a positive J favours parallel spins.", "The model leaves out anisotropy, which can hold a collinear order against a small gain.", "The Curie–Weiss temperature is much rougher than an ordering temperature, and can have the wrong sign where couplings compete.", "A coupling's neighbours are the number of such pairs that an atom of its first site has, on average.", "The values leave out spin–orbit coupling.", "The remaining notes are on the crystal's structure and ground state.", "The magnetic orders were compared without spin–orbit coupling, which is strong on Ru, and can change which is lowest."], "caution": "Some of these results are doubtful; see the notes after them.", "values": {"curie_temperature_K": null, "mean_field_temperature_K": null, "curie_weiss_temperature_K": 126, "model_keeps_the_order": false, "magnon_bandwidth_meV": null, "mean_spins_with_what_they_induce_μB": {"Ru": 0.22}, "chief_couplings": [{"pair": "Ru–Ru", "distance_Å": 3.79, "neighbours": 2, "J_meV": 9.7}, {"pair": "Ru–Ru", "distance_Å": 4.73, "neighbours": 4, "J_meV": -0.19}, {"pair": "Ru–Ru", "distance_Å": 6.69, "neighbours": 4, "J_meV": -0.4}, {"pair": "Ru–Ru", "distance_Å": 7.58, "neighbours": 2, "J_meV": 4.9}, {"pair": "Ru–Ru", "distance_Å": 7.69, "neighbours": 8, "J_meV": 0.12}, {"pair": "Ru–Ru", "distance_Å": 11.38, "neighbours": 2, "J_meV": 1.5}, {"pair": "Ru–Ru", "distance_Å": 15.17, "neighbours": 2, "J_meV": 0.5}]}, "structure": {"cell": {"a": 6.69, "c": 3.792}, "sites": [["Hf", "4g", 0.1735, 0.6735, 0], ["Ru", "2b", 0, 0, 0.5], ["Ga", "4h", 0.3692, 0.8692, 0.5]], "relaxed_in": "r²SCAN", "starting_structure": "a calculated one from the Alexandria database"}, "ground_state": {"method": "r²SCAN", "program": "dft", "energy_above_hull_meV_per_atom": 45, "magnetic_order": "ferromagnetic", "kind_of_order_is_decided_in_this_method": false}, "notes_on_the_results": {"notes": ["In this calculation it is a metal.", "All of one atom's couplings add up to: Ru +32.5 meV. The model fades them out between 12 and 24 Å, and each sum is of the faded ones, though the chief couplings are given whole.", "Cooled in UppASD, the model ends in another collinear order, 0.64 meV per spin below this order. That gain is 3.8% of the cooled state's energy. In that state the Ru–Ru pairs at 4.73 Å that are parallel in this order have a mean cosine of −1.00, and the Ru–Ru pairs at 11.24 Å that are parallel in this order have a mean cosine of −1.00.", "In a classical Monte Carlo (UppASD) the cooled state orders at 45 K, against 131 K in mean field. Since that state isn't the collinear order that was calculated, neither of its temperatures is given as a value. Its couplings of over a twentieth of the strongest join the spins only into chains. The Monte Carlo's figure then rests on what little holds the order together, and on the shape of the sample that was simulated, so it isn't given as a value. Whether and where the real crystal orders would also depend on quantum fluctuations and on the anisotropy, which is left out.", "The response is on a k-mesh of 512 points, with a smearing of 0.1 eV.", "A metal's distant couplings converge slowly. In our test on 142 metals of up to 16 atoms, by the force theorem, a k-mesh 1.5 times as fine, with the couplings faded out by 36 Å, changed the mean-field temperature by a median 1%. It changed those stiffnesses and magnon speeds that we would give as values by a median 3%, and one in ten by over 14%, and it reversed the order's stability against small turns in 9 of the metals.", "The remaining notes are on the crystal's structure and ground state.", "The magnetic order is undecided, since the lowest states are too close to rank with confidence. DFT often gives a metal weak moments that the real one lacks, so this one's may not be real."]}, "run_times": {"this_property": ["r²SCAN single point (10 atoms, 80 k-points, spin-polarised, light settings): 12 s on 4 vCPUs (Intel Xeon).", "r²SCAN single point with exchange couplings (10 atoms, 512 k-points, spin-polarised): 5.2 min on 16 vCPUs (Intel Xeon).", "UppASD, classical Heisenberg Monte Carlo temperature scan with the model's ground state (2 spins and 668 couplings per cell, supercells of some thousands of spins): 7.2 min on 2 vCPUs (AMD EPYC).", "Together these used 98 vCPU-minutes."]}}